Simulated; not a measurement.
{"material": "amorphous SiO₂/largely crystalline HfO₂ with an oxide layer of Nb, at 10.9×10¹⁴ cations/cm²", "family": "thinner and thicker dipole layers between amorphous silica and largely crystalline hafnia", "design": {"dopant": "Nb", "codopant": null, "share": 50, "cations": 12}, "added_cations_1e14_per_cm2": {"Nb": 10.88}, "method": "Learned potentials made this structure. NEP89 quenched the two films, and PET-MAD relaxed them, and then, with every mass set to 25 u, melted the middle of the stack at 5000 K, held it at 3200 K for 4.5 ps, cooled it to 1400 K in 9 ps and then to 100 K, and relaxed it. r²SCAN at 500 eV (PAW, Γ point, dipole correction) then relaxed it for up to 12 steps, towards 0.12 eV/Å. Atoms tagged 0 stayed where the potentials put them, and those tagged 2 moved as one body. The undoped stacks' and crystalline oxides' values were calculated beforehand in the DFT code, with the same PAW files. A threshold shift is the vacuum step of a blank, which is the same stack with a layer of HfO₂, less this stack's. The blank's layer has as many cations as this one. What HSE06 adds to the blank is taken from a blank with eight. No cell was tested for whether bonds still join the silica to the hafnia.", "check_against_measurements": "At this dose the method failed its check. With La, Al and Y, mean shifts from the blank were 0.37 V off, where predicting no shift gives 0.29, though the three came out in the measured order. From the stack with no layer, which wasn't the check's zero, they were 0.20 V off. The measured values were interpolated or scaled from other doses, and the other elements and quantities are unchecked at this one. No measured shift was compared for Nb.", "limits": "There is no silicon channel, gate metal or fixed charge, and the layer was put at the interface by hand. The potentials have no explicit long-range electrostatics. PET-MAD's energies favour large dipoles more than r²SCAN's do, so it probably exaggerates differences between layers. The slab's free faces can set its gap. The melt's height is fixed by an assumed volume for each oxide, which the added thickness mostly repeats.", "note": "This is one small glass. Its step scatters from glass to glass by 0.6 to 1.2 V, depending on the layer, so only the mean of many is a prediction. A state's shares are as the DFT code divides it among the atoms, and another division would give other shares.", "zero_of_the_shifts": "The blank only adds HfO₂ to HfO₂, which should shift nothing, yet its vacuum step lies 0.41 ± 0.05 V from that of the stack with no layer, for an unknown cause. So the zero of these shifts is unsure by about that much, and those from the blank were mostly more negative than the measured ones.", "threshold_shift_of_all_cells_V": {"mean": -0.447, "standard_error": 0.063, "cells": 127, "mean_from_the_stack_with_no_layer": -0.03}, "r2SCAN": {"vacuum_step_hafnia_less_silica_eV": -2.01, "slab_gap_eV": 2.753, "highest_filled_state_shares": {"O": 0.94, "Si": 0.03, "Hf": 0.0, "Nb": 0.02}, "lowest_empty_state_shares": {"O": 0.31, "Si": 0.0, "Hf": 0.03, "Nb": 0.66}, "threshold_shift_V": -0.014, "largest_force_left_eV_per_angstrom": 0.085, "dopants": {"Nb": {"effective_coordination_number": 5.02, "oxygen_bond_angstrom": 1.942, "share_of_its_oxygens_on_Si": 0.21, "share_of_its_oxygens_on_Hf": 0.38}}, "Si_O_Si_bridges": 44, "oxygens_on_one_Si": 9, "O_O_bonds": 0}, "structure_from_the_learned_potentials": {"cell_angstrom": [10.5, 10.5, 31.0], "elements": "O Si Si Si O O O Si O O O O O O O Si O O Si Si O O Si O O Si O O Si O Si O Si O Si O O O Si O O O O O Si Si O O O Si O O O O Si O O Si O O O O O Si O Si O Si Si Si O O O O O Hf O Hf O O Hf Hf Hf Hf Hf O O O Hf O O O O Hf O Hf O O O O O O O O O O O O O Hf O Hf Hf O Hf Hf O O O O Hf Hf O O O Hf O O Hf O Hf Hf Hf O O O Hf O O O O Hf O O O Nb O O Nb O O O O Nb O O O O Nb O O O O O O O Nb Nb O O Nb Nb O O O Nb O Nb Nb O O O O O Nb O", "tags": "111010100110101011000100100011101000011111101111011010101000010100111010111121111111212121222221221212221222122122211111211122211122221122122121111111111111111111111111111111111111111111", "positions_angstrom": [[1.552, 5.628, 13.823], [6.66, 8.499, 10.301], [1.476, 9.074, 11.718], [6.634, 8.382, 7.306], [6.652, 5.083, 13.54], [3.826, 2.789, 8.621], [7.869, 8.944, 11.312], [9.465, 2.589, 8.073], [0.504, 2.255, 7.61], [0.837, 7.973, 12.727], [0.848, 8.825, 10.209], [0.215, 10.23, 7.567], [5.371, 9.219, 10.943], [9.564, 5.928, 5.886], [1.356, 0.126, 12.195], [0.152, 10.073, 5.932], [0.348, 2.51, 11.809], [5.743, 4.383, 11.282], [8.408, 1.641, 5.637], [4.251, 2.934, 7.081], [5.741, 6.997, 7.307], [3.06, 8.754, 11.753], [5.97, 5.375, 7.228], [7.142, 5.053, 6.165], [6.514, 6.862, 10.329], [5.689, 0.572, 5.899], [8.088, 7.968, 6.762], [10.138, 7.206, 8.196], [9.377, 2.259, 11.221], [2.215, 5.925, 11.598], [5.752, 5.438, 10.035], [8.391, 1.663, 7.271], [2.689, 2.656, 9.808], [6.766, 9.087, 8.748], [2.854, 0.858, 5.944], [1.548, 0.157, 5.272], [4.211, 0.313, 5.229], [1.641, 1.367, 9.65], [0.513, 7.317, 9.563], [9.802, 5.777, 13.066], [4.188, 5.714, 9.771], [4.363, 6.436, 15.18], [2.018, 4.117, 9.738], [4.683, 4.481, 6.782], [5.539, 1.001, 13.666], [4.478, 9.252, 12.282], [8.769, 0.829, 11.54], [9.302, 2.417, 9.642], [3.076, 2.492, 6.019], [5.482, 4.102, 12.868], [1.936, 6.687, 9.081], [6.43, 4.784, 8.664], [10.434, 6.458, 10.811], [9.149, 4.119, 7.677], [0.767, 6.362, 12.346], [2.651, 0.53, 7.554], [5.13, 8.356, 13.492], [9.586, 7.378, 6.663], [9.504, 0.503, 5.238], [8.792, 3.213, 5.238], [6.974, 1.133, 5.048], [2.971, 2.31, 11.403], [6.045, 9.573, 6.393], [1.692, 1.715, 12.274], [5.433, 1.809, 6.935], [8.686, 4.574, 6.183], [4.756, 4.562, 18.011], [8.155, 10.126, 12.41], [2.603, 5.606, 10.069], [1.196, 0.878, 8.188], [8.47, 3.417, 11.933], [10.424, 8.464, 5.766], [3.059, 9.234, 16.926], [3.217, 7.84, 20.379], [6.752, 3.503, 16.958], [8.445, 6.579, 20.571], [10.165, 1.255, 24.137], [3.262, 4.028, 21.838], [1.429, 5.154, 21.957], [8.442, 10.45, 22.113], [1.349, 1.35, 20.569], [10.142, 4.096, 21.882], [10.176, 9.29, 21.854], [6.77, 8.633, 18.449], [6.665, 5.034, 25.525], [1.472, 7.87, 22.235], [4.917, 8.986, 25.89], [4.888, 2.682, 22.336], [4.917, 7.618, 24.419], [2.688, 1.05, 16.288], [3.161, 3.783, 23.94], [6.665, 6.501, 24.131], [10.169, 3.783, 23.943], [10.165, 5.032, 25.528], [3.163, 1.254, 24.134], [6.78, 9.253, 21.848], [4.912, 3.736, 25.89], [1.418, 8.982, 25.891], [8.355, 2.6, 22.163], [10.164, 6.502, 24.135], [4.905, 7.958, 22.288], [1.417, 3.735, 25.902], [1.414, 0.925, 25.952], [8.415, 0.929, 25.951], [0.095, 0.635, 15.53], [8.412, 6.18, 25.949], [6.672, 3.781, 23.942], [4.916, 0.927, 25.944], [10.226, 0.204, 20.272], [4.916, 2.368, 24.419], [6.673, 9.031, 23.936], [8.432, 1.239, 20.419], [1.415, 7.617, 24.417], [1.414, 6.179, 25.949], [8.416, 7.619, 24.417], [1.417, 6.687, 20.504], [6.454, 2.188, 20.303], [10.104, 7.788, 20.517], [6.694, 5.086, 20.047], [1.243, 7.599, 18.629], [10.165, 10.279, 25.523], [3.201, 9.281, 21.793], [1.481, 2.622, 22.173], [1.472, 4.842, 18.284], [3.167, 6.503, 24.135], [6.668, 10.282, 25.521], [10.167, 9.031, 23.935], [8.389, 7.872, 22.302], [6.6, 3.816, 21.762], [4.958, 5.186, 21.973], [1.414, 2.37, 24.426], [8.417, 2.372, 24.424], [3.164, 10.278, 25.521], [8.42, 3.737, 25.901], [5.085, 10.419, 21.46], [6.699, 6.204, 16.279], [3.164, 5.031, 25.526], [6.669, 1.253, 24.132], [3.602, 2.814, 20.156], [4.917, 6.179, 25.952], [8.419, 8.985, 25.893], [4.87, 6.615, 20.492], [3.164, 9.03, 23.934], [1.442, 10.371, 22.086], [1.823, 2.204, 13.838], [6.748, 5.356, 17.911], [7.383, 10.043, 19.891], [10.492, 8.618, 16.044], [1.263, 1.982, 15.64], [3.031, 0.274, 20.205], [10.169, 5.305, 20.099], [5.449, 6.918, 18.517], [3.18, 5.274, 20.059], [5.893, 7.686, 15.143], [8.384, 5.126, 22.009], [2.687, 3.759, 16.231], [4.25, 1.844, 18.043], [10.449, 3.044, 16.706], [1.57, 8.05, 16.932], [9.172, 9.798, 13.605], [5.212, 10.247, 18.595], [4.052, 4.433, 13.501], [5.208, 0.818, 15.277], [8.08, 0.992, 15.765], [6.65, 7.761, 20.488], [8.654, 1.828, 18.393], [3.172, 3.78, 18.356], [8.48, 4.557, 13.4], [8.166, 9.335, 17.225], [7.985, 6.869, 18.56], [10.456, 3.801, 18.587], [4.308, 0.206, 16.85], [7.651, 8.272, 14.885], [2.051, 6.481, 16.222], [8.782, 3.59, 14.878], [8.332, 2.59, 16.71], [4.308, 0.272, 12.883], [2.958, 5.221, 14.904], [8.963, 9.679, 15.552], [8.774, 4.471, 17.948], [5.788, 2.548, 13.259], [1.499, 2.402, 18.736], [10.088, 2.793, 20.314], [6.818, 0.16, 13.165], [4.815, 1.184, 19.939], [5.572, 8.904, 16.506]]}, "structure_after_r2SCAN": {"cell_angstrom": [10.5, 10.5, 31.0], "elements": "O Si Si Si O O O Si O O O O O O O Si O O Si Si O O Si O O Si O O Si O Si O Si O Si O O O Si O O O O O Si Si O O O Si O O O O Si O O Si O O O O O Si O Si O Si Si Si O O O O O Hf O Hf O O Hf Hf Hf Hf Hf O O O Hf O O O O Hf O Hf O O O O O O O O O O O O O Hf O Hf Hf O Hf Hf O O O O Hf Hf O O O Hf O O Hf O Hf Hf Hf O O O Hf O O O O Hf O O O Nb O O Nb O O O O Nb O O O O Nb O O O O O O O Nb Nb O O Nb Nb O O O Nb O Nb Nb O O O O O Nb O", "tags": "111010100110101011000100100011101000011111101111011010101000010100111010111121111111212121222221221212221222122122211111211122211122221122122121111111111111111111111111111111111111111111", "positions_angstrom": [[1.58, 5.509, 13.677], [6.716, 8.484, 10.273], [1.535, 9.105, 11.665], [6.634, 8.382, 7.306], [6.634, 5.172, 13.357], [3.826, 2.789, 8.621], [7.998, 8.911, 11.189], [9.465, 2.589, 8.073], [0.504, 2.255, 7.61], [0.97, 7.992, 12.702], [0.879, 8.828, 10.176], [0.215, 10.23, 7.567], [5.472, 9.266, 10.91], [9.564, 5.928, 5.886], [1.369, 0.141, 12.164], [0.152, 10.073, 5.932], [0.405, 2.562, 11.818], [5.771, 4.297, 11.166], [8.408, 1.641, 5.637], [4.251, 2.934, 7.081], [5.741, 6.997, 7.307], [3.127, 8.863, 11.643], [5.97, 5.375, 7.228], [7.142, 5.053, 6.165], [6.544, 6.849, 10.358], [5.689, 0.572, 5.899], [8.088, 7.968, 6.762], [10.138, 7.206, 8.196], [9.448, 2.312, 11.206], [2.33, 6.046, 11.536], [5.773, 5.441, 10.01], [8.391, 1.663, 7.271], [2.7, 2.659, 9.817], [6.766, 9.087, 8.748], [2.854, 0.858, 5.944], [1.548, 0.157, 5.272], [4.211, 0.313, 5.229], [1.644, 1.382, 9.646], [0.556, 7.325, 9.523], [9.824, 5.941, 13.037], [4.229, 5.753, 9.718], [4.466, 6.284, 14.9], [2.056, 4.137, 9.772], [4.683, 4.481, 6.782], [5.745, 0.974, 13.585], [4.54, 9.316, 12.209], [8.884, 0.857, 11.481], [9.338, 2.462, 9.637], [3.076, 2.492, 6.019], [5.565, 4.037, 12.751], [1.964, 6.69, 9.011], [6.43, 4.784, 8.664], [10.515, 6.448, 10.782], [9.149, 4.119, 7.677], [0.857, 6.39, 12.299], [2.651, 0.53, 7.554], [5.161, 8.356, 13.378], [9.586, 7.378, 6.663], [9.504, 0.503, 5.238], [8.792, 3.213, 5.238], [6.974, 1.133, 5.048], [2.996, 2.295, 11.407], [6.045, 9.573, 6.393], [1.718, 1.721, 12.292], [5.433, 1.809, 6.935], [8.686, 4.574, 6.183], [4.929, 4.394, 17.718], [8.292, 10.096, 12.265], [2.651, 5.636, 10.019], [1.196, 0.878, 8.188], [8.539, 3.5, 11.869], [10.424, 8.464, 5.766], [3.237, 9.109, 16.729], [3.414, 7.63, 20.0], [6.881, 3.295, 16.711], [8.632, 6.405, 20.226], [10.38, 1.048, 23.752], [3.416, 3.853, 21.486], [1.612, 4.969, 21.587], [8.689, 10.293, 21.769], [1.616, 1.157, 20.192], [10.33, 3.91, 21.517], [10.4, 9.118, 21.473], [6.953, 8.464, 18.141], [6.88, 4.827, 25.14], [1.693, 7.684, 21.854], [5.132, 8.779, 25.505], [5.065, 2.41, 21.845], [5.132, 7.411, 24.034], [3.107, 0.925, 15.938], [3.376, 3.577, 23.554], [6.88, 6.295, 23.746], [10.384, 3.576, 23.558], [10.38, 4.826, 25.143], [3.378, 1.047, 23.749], [7.027, 9.104, 21.488], [5.128, 3.53, 25.505], [1.633, 8.776, 25.506], [8.611, 2.422, 21.745], [10.379, 6.295, 23.75], [5.09, 7.74, 21.921], [1.632, 3.529, 25.517], [1.63, 0.718, 25.567], [8.63, 0.722, 25.566], [0.383, 0.345, 15.717], [8.627, 5.974, 25.564], [6.887, 3.574, 23.557], [5.131, 0.72, 25.559], [10.47, 0.017, 19.878], [5.131, 2.161, 24.034], [6.888, 8.824, 23.551], [8.696, 1.048, 20.02], [1.63, 7.41, 24.032], [1.629, 5.972, 25.564], [8.631, 7.413, 24.032], [1.616, 6.485, 20.114], [6.705, 2.011, 19.915], [10.308, 7.584, 20.186], [6.881, 4.923, 19.717], [1.374, 7.507, 18.322], [10.38, 10.073, 25.138], [3.415, 9.06, 21.41], [1.688, 2.413, 21.848], [1.632, 4.623, 18.141], [3.382, 6.296, 23.75], [6.883, 10.076, 25.136], [10.382, 8.825, 23.55], [8.597, 7.699, 21.935], [6.827, 3.639, 21.376], [5.173, 4.949, 21.649], [1.63, 2.163, 24.041], [8.632, 2.165, 24.039], [3.38, 10.072, 25.136], [8.636, 3.53, 25.516], [5.308, 10.219, 21.143], [6.851, 6.003, 15.961], [3.379, 4.825, 25.141], [6.884, 1.047, 23.747], [3.484, 2.562, 19.854], [5.132, 5.972, 25.567], [8.634, 8.779, 25.508], [5.081, 6.414, 20.178], [3.38, 8.824, 23.549], [1.66, 10.203, 21.693], [1.807, 2.109, 13.881], [6.917, 5.192, 17.586], [7.687, 9.846, 19.554], [10.63, 8.3, 15.697], [1.476, 1.773, 15.736], [3.262, 0.028, 19.849], [10.281, 5.112, 19.764], [5.635, 6.739, 18.205], [3.424, 5.09, 19.752], [6.048, 7.527, 14.856], [8.554, 4.943, 21.679], [2.876, 3.627, 16.05], [4.483, 1.699, 17.859], [10.565, 3.058, 16.303], [1.746, 7.938, 16.642], [9.35, 9.703, 13.41], [5.476, 10.121, 18.392], [4.085, 4.241, 13.314], [5.592, 0.709, 15.195], [8.383, 0.91, 15.437], [6.835, 7.604, 20.159], [9.021, 1.826, 18.079], [3.353, 3.603, 18.013], [8.505, 4.715, 13.266], [8.331, 9.24, 16.928], [8.172, 6.736, 18.225], [10.542, 3.603, 18.235], [4.577, 0.018, 16.657], [7.783, 8.111, 14.623], [2.25, 6.319, 16.078], [8.772, 3.712, 14.721], [8.494, 2.506, 16.342], [4.439, 0.318, 12.858], [3.049, 5.096, 14.694], [9.219, 9.509, 15.322], [8.896, 4.374, 17.646], [6.002, 2.534, 13.213], [1.622, 2.077, 18.039], [10.466, 2.604, 19.962], [6.96, 0.097, 13.018], [4.976, 1.102, 19.74], [5.745, 8.705, 16.281]]}, "run_times": ["melt and quench of 2 cells with the learned potential PET-MAD, 64 runs (186 atoms): 3,165 to 6,610 s each on 4 vCPUs (AMD EPYC, Intel Xeon).", "r²SCAN relaxation, 128 runs (186 atoms): 113 to 1,153 s each on 16 vCPUs (AMD EPYC, Intel Xeon).", "HSE06 single point, 4 runs (186 atoms): 591 to 1,228 s each on 16 vCPUs (AMD EPYC, Intel Xeon)."]}